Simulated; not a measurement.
{"formula": "VS4", "space_group": "C2/c", "property": "electric field gradients and quadrupole couplings", "method": {"name": "r²SCAN+rVV10", "program": "dft", "known_error": "In our tests on 74 crystals, none a known magnet or with a U, 83 quadrupole couplings lay typically 10% from the measured ones, but small ones can be far off, and in four salts with nearly degenerate d orbitals Fe's Mössbauer splittings were mostly 1.6 to 3 times too large."}, "notes": ["The gradients are for atoms at rest. Vzz is the tensor's principal value of largest size. A coupling is the size of eQVzz/h, for the isotope's tabulated quadrupole moment Q (Stone, IAEA, INDC(NDS)-0833, 2021). A site's number counts its element's sites in the structure's order.", "The gradients are those of the magnetic state, whose order, uneven filling of the orbitals or slight distortion can give a site a gradient or an asymmetry that the structure's symmetry forbids. Where it makes a site's atoms differ, the largest is given. An NQR line leaves out the hyperfine field of that order, which would split it.", "The remaining notes are on the crystal's structure and ground state.", "Without a U, the gap in r²SCAN+rVV10 of a compound with moments on an open d shell can be several times too narrow.", "r²SCAN+rVV10 can choose the wrong magnetic order, or give one to a crystal that really has none."], "values": {"sites": {"V": {"Vzz_1e21_V_per_m2": -2.15, "asymmetry": 0.74, "Vzz_axis": "at 52° to its shortest bond (to S)", "isotope": "51V", "quadrupole_coupling_size_MHz": 2.7, "highest_NQR_line_MHz": 0.545}, "S1": {"Vzz_1e21_V_per_m2": 19.5, "asymmetry": 0.08, "isotope": "33S", "quadrupole_coupling_size_MHz": 32.6, "highest_NQR_line_MHz": 16.3}, "S2": {"Vzz_1e21_V_per_m2": 19.8, "asymmetry": 0.09, "isotope": "33S", "quadrupole_coupling_size_MHz": 33.2, "highest_NQR_line_MHz": 16.6}, "S3": {"Vzz_1e21_V_per_m2": 19.7, "asymmetry": 0.08, "isotope": "33S", "quadrupole_coupling_size_MHz": 33.0, "highest_NQR_line_MHz": 16.5}, "S4": {"Vzz_1e21_V_per_m2": 18.7, "asymmetry": 0.07, "isotope": "33S", "quadrupole_coupling_size_MHz": 31.3, "highest_NQR_line_MHz": 15.7}}}, "structure": {"cell": {"a": 12.808, "b": 10.344, "c": 6.792, "beta": 110.87}, "sites": [["V", "8f", 0.1259, 0.2486, 0.3759], ["S", "8f", 0.0168, 0.3464, 0.0278], ["S", "8f", 0.0317, 0.1509, 0.0422], ["S", "8f", 0.2225, 0.2021, 0.7443], ["S", "8f", 0.247, 0.0687, 0.5467]], "relaxed_in": "r²SCAN+rVV10", "starting_structure": "a measured one from the Crystallography Open Database"}, "ground_state": {"method": "r²SCAN+rVV10", "program": "dft", "energy_above_hull_meV_per_atom": 0, "magnetic_order": "antiferromagnetic"}, "notes_on_the_results": {"notes": ["By Löwdin's projections, V's d orbitals hold 3.85 electrons, and dxy + dx²−y² − (dxz + dyz)/2 − dz² is −0.14, with z along the axis of Vzz. These counts move charge from anions to cations, so they compare only between sites with like neighbours, and to about 0.03 electron. A positive imbalance makes Vzz more positive, but uneven p orbitals, which aren't counted, often outweigh it."]}, "run_times": {"this_property": ["r²SCAN+rVV10 single point with electric field gradients (40 atoms, 54 k-points, spin-polarised): 79 s on 16 vCPUs (AMD EPYC).", "r²SCAN+rVV10 single point (40 atoms, 54 k-points, spin-polarised): 1.7 min on 16 vCPUs (AMD EPYC).", "Together these used 48 vCPU-minutes."]}}